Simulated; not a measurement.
{"formula": "Ag3SF", "space_group": "R3", "property": "effective masses", "method": {"name": "r²SCAN without spin–orbit coupling or phonons, as the bare bands' conductivity masses, averaged over each edge's carriers at 300 K", "program": "The DFT code and BoltzTraP2 26.3.1"}, "notes": ["A carrier's mass is the harmonic mean over directions.", "The distance to the next band is the least at one k-point, among the states within 0.1 eV of the edge.", "Coordinates of k are in the reciprocal axes of the conventional cell.", "The remaining notes are on the crystal's structure and ground state.", "r²SCAN puts Cu's and Ag's filled d levels too high, so such a compound's gap is typically 0.6 to 1.1 eV too narrow, and can close."], "caution": "Some of these results are doubtful; see the notes after them.", "values": {"electron_mass_mₑ": 0.32, "electron_masses_by_direction_mₑ": {"in the ab plane": 0.31, "along c": 0.33}, "electron_density_of_states_mass_mₑ": 0.31, "effective_density_of_conduction_states_at_300_K_per_cm3": 4.2e+18, "conduction_bottom_at": "Γ", "distance_to_the_next_conduction_band_eV": 3.13, "hole_mass_mₑ": 1.4, "hole_masses_by_direction_mₑ": {"in the ab plane": 1.6, "along c": 1.0}, "hole_density_of_states_mass_mₑ": 5.4, "effective_density_of_valence_states_at_300_K_per_cm3": 3.1e+20, "valence_top_at": "near k = (0.19, 0, 0.48)", "distance_to_the_next_valence_band_eV": 0.2}, "structure": {"cell": {"a": 6.124, "c": 8.911}, "sites": [["Ag", "9b", 0.0073, 0.2827, 0], ["S", "3a", 0, 0, 0.2002], ["F", "3a", 0, 0, 0.6123]], "relaxed_in": "r²SCAN", "starting_structure": "a calculated one, made by putting other elements into a structure from the Materials Project or the Crystallography Open Database and relaxing it with the learned potential PET-OMat"}, "ground_state": {"method": "r²SCAN", "program": "dft", "energy_above_hull_meV_per_atom": 27, "magnetic_order": "none"}, "notes_on_the_results": {"notes": ["The gap of these bands, 0.73 eV, is well under HSE06's with spin–orbit coupling, 1.43, so their edges may be other states than the real ones, or have other shapes.", "The remaining notes are on the crystal's structure and ground state.", "The crystal's relaxation moved far from the starting structure.", "Another structure of this formula, one from Alexandria in space group P2_1/c, lies 20 meV per atom below the crystal."], "on_the_method": {"known_error": "These bands' gap is far from HSE06's, which our tests don't cover, and a light band's mass can then be off by a factor of two or more."}}, "run_times": {"this_property": ["r²SCAN single point with band energies, 6 runs (5 atoms, 250 k-points): from 7 s (bands at 1 k-point) to 21 s (bands at 263 k-points) on 4 vCPUs (AMD EPYC), summing to 98 s.", "BoltzTraP2, band interpolation and Boltzmann transport (5 atoms, 3 bands, 620 irreducible k-points): 8 s on 4 vCPUs (AMD EPYC).", "Together these used 7.1 vCPU-minutes."]}}